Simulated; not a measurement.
{"formula": "Sr2UO4", "space_group": "Pbam", "property": "Bader charges", "method": {"name": "r²SCAN+U (U = 1 eV on uranium), with Bader's analysis of the density", "program": "our DFT code", "known_error": "In our tests on over 100 crystals, our DFT code's and VASP's mean charges of an element differed by 0.01 e in the median, and by about 0.3 e at most, in perchlorates, where our DFT code's match a calculation with all the electrons."}, "notes": ["A Bader charge is not an oxidation state: in a salt it's usually smaller, and in an alloy it also counts how the atoms share the space.", "Our own script averages the atoms' charges, and gives any maximum of the density on a bond between two like atoms of a non-metal or metalloid to those atoms.", "The values leave out spin–orbit coupling.", "The remaining notes are on the crystal's structure and ground state.", "The ground state's moments on uranium are the spins alone, without the orbital moments that spin–orbit coupling brings. The real moments on uranium, and their order, may be quite different, or they may vanish.", "In our tests on UO₂, CeO₂ and CeF₃, the gap in r²SCAN+U was about 1 to 3 eV too narrow (against the measured gaps in Chen and Kaltsoyannis, J. Phys. Chem. C 126, 11426, 2022; Lukens et al., Chemical Science, 2023; and Itoh et al., Journal of Luminescence, 2009).", "With spin–orbit coupling a gap in r²SCAN+U is usually too narrow, so it needn't be nearer the real one than the gap without.", "r²SCAN+U can choose the wrong magnetic order, or give one to a crystal that really has none."], "values": {"mean_charges_e": {"Sr": 1.57, "U": 2.49, "O": -1.41}, "mean_basin_volumes_Å3": {"Sr": 17.1, "U": 17.6, "O": 15.9}}, "structure": {"cell": {"a": 6.128, "b": 10.337, "c": 3.636}, "sites": [["Sr", "4g", 0.0633, 0.3212, 0], ["U", "2b", 0, 0, 0.5], ["O", "4g", 0.2274, 0.0449, 0], ["O", "4h", 0.1428, 0.8067, 0.5]], "relaxed_in": "r²SCAN+U (U = 1 eV on uranium)", "starting_structure": "a calculated one from the Alexandria database"}, "ground_state": {"method": "r²SCAN+U", "program": "our DFT code", "energy_above_hull_meV_per_atom": 0, "magnetic_order": "antiferromagnetic"}, "run_times": {"this_property": ["Our DFT code, r²SCAN+U single point with Bader charges (28 atoms, 80 k-points, spin-polarised): 2.2 min on 16 vCPUs (Intel Xeon)."]}}